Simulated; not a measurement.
{"material": "amorphous La₀.₉Ca₀.₁O₁.₂₄N₀.₁₄ on GaN", "family": "amorphous insulators on GaN and silicon carbide", "design": {"channel": "GaN", "host": "La", "guest": "Ca", "share": 0.1, "nitrogen": 0.1}, "what": "one cell of amorphous La₀.₉Ca₀.₁O₁.₂₄N₀.₁₄", "formula": "Ca4La35N5O49", "method": "Quenched from the melt with the learned potential PET-MAD, which also gave the vibrations, and relaxed with its cell in r²SCAN (our DFT code). The gap with vibrations is from one snapshot, so its difference from the gap at rest is noisy. A gap is at Γ. It passes over one filled level for every 20 anions, and up to as many empty ones that are spread over fewer than ten atoms. The optical permittivity is from r²SCAN in VASP.", "check_against_measurements": {"summary": "Barriers for holes were compared with 18 photoemission values from three groups, mostly of simple oxides on GaN. A change of insulator within one group's values was 0.63 eV off, against 1.03 eV for predicting no change, but among the metal oxides alone it was hardly better than predicting no change. Barriers for electrons failed the same check (1.6 eV off, no better than no change), and oxynitrides, the interface's own dipole and the other properties are unchecked.", "properties": {"barrier for holes": {"bar": "missed, with an error in a change of 0.63 eV, where 0.5 was allowed and predicting no change gives 1.03", "least_change_taken_as_resolved": "0.65 eV"}}, "failed": {"barrier for electrons": "an error in a change of 1.63 eV, against a bar of 0.50 and 1.60 for predicting no change"}}, "known_limit": "Against 12 measured cases on GaN and SiC, ten of this method's conduction edges were within about 0.8 eV, as often high as low. MgO's was about 3 eV too low, and that of an oxide of Al and Ti 1.5 eV too high. So a change in the barrier for electrons between insulators was no better than predicting none.", "caveats": ["By our own rule, a cell is partly crystallised if its cations' strongest Bragg peak is over half a perfect crystal's. Glassy ones have 0.15 to 0.4 of it, and some lie between.", "The hybrid's gaps of these glasses can miss those of real films by about 2 eV either way. Silica's is 9.9 eV against a measured 8.9 (Afanas'ev and Stesmans, 2000), and MgO's barriers on GaN are 2.3 eV for holes and 0.1 for electrons, against a measured 1.2 and 2.8 (Supardan and colleagues, 2019)."], "quench_ps": 13.8, "partly_crystallised": true, "density_g_cm3": 5.488, "optical_permittivity_zz": 4.154, "gap_ev": {"r2scan": 2.24, "hse06": 3.011, "dielectric_dependent_pbe0": 3.668, "dielectric_dependent_pbe0_with_vibrations": 3.411}, "cations": {"Ca": {"anions_around": 5.0, "median_bond_angstrom": 2.35}, "La": {"anions_around": 5.829, "median_bond_angstrom": 2.456}}, "largest_force_left_ev_angstrom": 0.04, "structure_from_learned_potential": {"lattice_angstrom": [[12.217, 0.0, 0.0], [0.0, 12.217, 0.0], [0.0, 0.0, 12.217]], "sites_fractional": [["La", 0.4896, 0.0652, 0.5531], ["La", 0.2561, 0.9176, 0.6712], ["La", 0.007, 0.7946, 0.5053], ["La", 0.3612, 0.9594, 0.3194], ["La", 0.9511, 0.3112, 0.3699], ["La", 0.491, 0.3871, 0.0354], ["La", 0.4947, 0.57, 0.7878], ["La", 0.229, 0.4984, 0.0422], ["O", 0.8289, 0.3228, 0.2189], ["Ca", 0.4141, 0.2008, 0.7942], ["O", 0.5922, 0.9728, 0.9221], ["O", 0.6199, 0.4796, 0.9263], ["La", 0.9559, 0.432, 0.0994], ["La", 0.2186, 0.2564, 0.4893], ["N", 0.8186, 0.4436, 0.4592], ["O", 0.8063, 0.2273, 0.7153], ["O", 0.6461, 0.7735, 0.4657], ["La", 0.4538, 0.737, 0.5091], ["O", 0.5647, 0.5089, 0.4208], ["La", 0.6823, 0.6329, 0.0237], ["La", 0.7275, 0.2245, 0.0827], ["O", 0.4019, 0.9165, 0.1327], ["Ca", 0.7033, 0.1133, 0.3437], ["O", 0.2931, 0.6314, 0.4216], ["O", 0.3501, 0.4382, 0.8977], ["La", 0.2263, 0.6242, 0.6179], ["La", 0.1776, 0.3507, 0.7965], ["O", 0.5861, 0.2275, 0.4407], ["La", 0.7534, 0.4014, 0.8156], ["La", 0.9643, 0.4955, 0.5944], ["O", 0.462, 0.7789, 0.3108], ["Ca", 0.9073, 0.7026, 0.7847], ["O", 0.1006, 0.1716, 0.3545], ["La", 0.7019, 0.4656, 0.2852], ["O", 0.8055, 0.0951, 0.9427], ["O", 0.8369, 0.7473, 0.9566], ["La", 0.1789, 0.2383, 0.1774], ["La", 0.9593, 0.1497, 0.627], ["O", 0.0403, 0.3156, 0.5565], ["La", 0.4096, 0.531, 0.3019], ["O", 0.55, 0.2138, 0.6768], ["O", 0.6372, 0.9769, 0.6736], ["O", 0.9538, 0.9709, 0.5737], ["O", 0.6441, 0.792, 0.1201], ["O", 0.352, 0.1351, 0.1869], ["O", 0.5807, 0.7096, 0.6813], ["N", 0.8573, 0.7287, 0.6038], ["O", 0.0644, 0.5964, 0.0947], ["O", 0.1196, 0.5063, 0.7206], ["O", 0.0416, 0.7908, 0.298], ["La", 0.7155, 0.2999, 0.5549], ["La", 0.6401, 0.8586, 0.2963], ["O", 0.8663, 0.5306, 0.759], ["O", 0.5499, 0.5537, 0.1553], ["La", 0.4518, 0.2412, 0.3023], ["O", 0.0267, 0.1269, 0.1336], ["O", 0.2923, 0.6258, 0.1737], ["O", 0.6738, 0.0601, 0.1577], ["La", 0.7518, 0.9271, 0.0204], ["O", 0.5408, 0.0132, 0.3594], ["O", 0.5471, 0.215, 0.9486], ["N", 0.6259, 0.4555, 0.6739], ["La", 0.7008, 0.6041, 0.564], ["O", 0.3506, 0.7665, 0.7162], ["O", 0.5169, 0.7083, 0.928], ["O", 0.3407, 0.3893, 0.1596], ["O", 0.3989, 0.0251, 0.743], ["O", 0.8562, 0.3232, 0.9738], ["O", 0.8016, 0.953, 0.3677], ["O", 0.3973, 0.5467, 0.6264], ["O", 0.5948, 0.3183, 0.1896], ["O", 0.8402, 0.1813, 0.4597], ["La", 0.7663, 0.8956, 0.56], ["La", 0.9714, 0.0025, 0.277], ["O", 0.0767, 0.1813, 0.7806], ["O", 0.0713, 0.606, 0.486], ["N", 0.3672, 0.9056, 0.5173], ["La", 0.4399, 0.7448, 0.1108], ["O", 0.3508, 0.135, 0.437], ["La", 0.1403, 0.6125, 0.3071], ["La", 0.6639, 0.1142, 0.8054], ["La", 0.9867, 0.1761, 0.9509], ["Ca", 0.4918, 0.057, 0.0651], ["N", 0.1137, 0.3365, 0.0027], ["O", 0.123, 0.7831, 0.6478], ["O", 0.9032, 0.9134, 0.137], ["O", 0.0816, 0.4115, 0.2533], ["La", 0.5152, 0.8544, 0.7905], ["O", 0.8187, 0.5745, 0.1574], ["O", 0.3084, 0.2891, 0.6653], ["La", 0.468, 0.387, 0.5709], ["La", 0.94, 0.7296, 0.1321], ["O", 0.3473, 0.3704, 0.4069]]}, "structure_after_r2scan": {"lattice_angstrom": [[12.123, -0.581, 0.196], [-0.581, 12.096, 0.022], [0.196, 0.022, 12.155]], "sites_fractional": [["La", 0.4788, 0.0378, 0.5565], ["La", 0.2355, 0.9324, 0.712], ["La", 0.0236, 0.8349, 0.5201], ["La", 0.3119, 0.8884, 0.3392], ["La", 0.96, 0.3179, 0.3849], ["La", 0.4712, 0.3593, 0.0338], ["La", 0.4895, 0.5379, 0.7841], ["La", 0.2196, 0.5297, 0.0145], ["O", 0.8276, 0.2943, 0.2399], ["Ca", 0.4179, 0.2153, 0.7848], ["O", 0.5716, 0.9488, 0.9389], ["O", 0.6129, 0.4692, 0.9224], ["La", 0.9489, 0.4378, 0.1218], ["La", 0.2115, 0.1807, 0.4766], ["N", 0.8199, 0.45, 0.4697], ["O", 0.8052, 0.2406, 0.7312], ["O", 0.6696, 0.7612, 0.4517], ["La", 0.4776, 0.7139, 0.486], ["O", 0.5393, 0.5237, 0.4173], ["La", 0.6625, 0.6197, 0.0334], ["La", 0.7186, 0.2121, 0.0815], ["O", 0.3743, 0.9396, 0.1557], ["Ca", 0.7399, 0.1293, 0.3508], ["O", 0.2999, 0.6347, 0.4121], ["O", 0.3594, 0.3836, 0.8637], ["La", 0.2362, 0.6601, 0.6312], ["La", 0.2051, 0.3628, 0.7392], ["O", 0.5974, 0.2715, 0.4092], ["La", 0.7572, 0.4091, 0.8219], ["La", 0.9796, 0.5028, 0.593], ["O", 0.4762, 0.7964, 0.3065], ["Ca", 0.9249, 0.7273, 0.7754], ["O", 0.0874, 0.1784, 0.3327], ["La", 0.6815, 0.441, 0.2999], ["O", 0.8032, 0.0947, 0.9398], ["O", 0.8388, 0.7524, 0.9509], ["La", 0.1889, 0.264, 0.1663], ["La", 0.9642, 0.1564, 0.644], ["O", 0.0626, 0.312, 0.5644], ["La", 0.3905, 0.5164, 0.2797], ["O", 0.5538, 0.1883, 0.665], ["O", 0.6112, 0.9612, 0.6812], ["O", 0.0996, 0.0284, 0.574], ["O", 0.6377, 0.7884, 0.1204], ["O", 0.3663, 0.1958, 0.1161], ["O", 0.5547, 0.6943, 0.6674], ["N", 0.8569, 0.7835, 0.6131], ["O", 0.067, 0.6087, 0.0986], ["O", 0.1198, 0.5215, 0.723], ["O", 0.1057, 0.8407, 0.3153], ["La", 0.7082, 0.2963, 0.5683], ["La", 0.6755, 0.8717, 0.2888], ["O", 0.8548, 0.554, 0.7289], ["O", 0.5469, 0.5296, 0.1648], ["La", 0.4627, 0.183, 0.2815], ["O", 0.0548, 0.1181, 0.1026], ["O", 0.2956, 0.6488, 0.17], ["O", 0.6899, 0.0501, 0.1826], ["La", 0.7482, 0.9221, 0.0128], ["O", 0.609, 0.0046, 0.4273], ["O", 0.5539, 0.2052, 0.9346], ["N", 0.6188, 0.4475, 0.6699], ["La", 0.721, 0.6092, 0.5779], ["O", 0.3051, 0.7654, 0.7829], ["O", 0.5037, 0.6837, 0.9329], ["O", 0.315, 0.4243, 0.1243], ["O", 0.3795, 0.0281, 0.8119], ["O", 0.8459, 0.3411, 0.9835], ["O", 0.8492, 0.9692, 0.383], ["O", 0.3531, 0.5035, 0.6401], ["O", 0.5893, 0.3058, 0.1764], ["O", 0.8462, 0.1845, 0.4964], ["La", 0.7461, 0.9124, 0.551], ["La", 0.0011, 0.0026, 0.2578], ["O", 0.0798, 0.2038, 0.786], ["O", 0.0751, 0.6465, 0.4964], ["N", 0.3528, 0.8665, 0.5581], ["La", 0.4437, 0.7785, 0.1073], ["O", 0.3455, 0.0687, 0.4034], ["La", 0.14, 0.6314, 0.3071], ["La", 0.6527, 0.1027, 0.8081], ["La", 0.9888, 0.2057, 0.952], ["Ca", 0.4252, 0.052, 0.0044], ["N", 0.1002, 0.3666, 0.0236], ["O", 0.0926, 0.7935, 0.6904], ["O", 0.8706, 0.8906, 0.1597], ["O", 0.0794, 0.4413, 0.2778], ["La", 0.4889, 0.8305, 0.7948], ["O", 0.8122, 0.5745, 0.1559], ["O", 0.3184, 0.2468, 0.628], ["La", 0.456, 0.3816, 0.536], ["La", 0.9325, 0.7284, 0.1074], ["O", 0.3519, 0.3149, 0.365]]}, "run_times": ["r²SCAN and HSE06 on the channel's crystal in our DFT code (4 atoms): 11 s on 16 vCPUs (Intel Xeon).", "melt, quench and vibrations of the glass with PET-MAD, 6 runs (93 atoms): 1,504 to 1,628 s each on 4 vCPUs (AMD EPYC).", "r²SCAN relaxation of the glass in our DFT code, 6 runs (93 atoms): 312 to 1,517 s each on 16 vCPUs (Intel Xeon).", "levels of the glass in our DFT code, once with HSE06 and twice with dielectric-dependent PBE0, 6 runs (93 atoms): 301 to 491 s each on 16 vCPUs (AMD EPYC, Intel Xeon).", "melt and quench of the insulator on the channel with PET-MAD, 10 runs (272 atoms): 555 to 3,339 s each on 16 vCPUs (AMD EPYC, Intel Xeon).", "r²SCAN relaxation of the stack in our DFT code, 10 runs (362 atoms): 483 to 1,519 s each on 16 vCPUs (AMD EPYC, Intel Xeon)."]}